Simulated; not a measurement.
{"formula": "GaPoBr", "space_group": "P2_1/c", "property": "point defect", "of": {"defect": "interstitial Br"}, "method": {"name": "HSE06 supercell at one k-point, with the atoms held where r²SCAN+rVV10 left them after a search in PBEsol, and corrected for its size", "program": "VASP 6.6.1, with our DFT code for the band gap and the permittivities, and pydefect 0.10.1 for the correction", "known_error": "This sort of defect wasn't checked systematically, but donors' levels deeper than 0.1 eV were 0.3 eV from measured ones on average, and anion vacancies' 0.5 eV; it binds localised holes less deeply than our study in r²SCAN, by up to 2 eV in the widest gaps."}, "notes": ["Charges from +1 to −1 were calculated, in a supercell of 48 atoms whose images lie 11.0 Å apart. There, at one mean-value k-point, away from Γ, VASP relaxed nine defect structures with PBEsol, and then, with r²SCAN+rVV10, the best at each charge that the defect held. A relaxation stops, often at its first step in the second functional, once it is predicted to gain under 4 meV more in the first or 8 meV in the second, and that gain is counted. One that runs out of steps may have up to 50 meV left. The size correction (after Kumagai and Oba) uses a static permittivity of 6.0 to 12.3 by axis.", "Only its likeliest places were calculated, so a lower one may have been missed. Only the nearest neighbours are listed, so longer bonds may be left out.", "The remaining notes are on the crystal's structure and ground state.", "Nearly all the compounds of Po from which the hull is built are copies of like elements' compounds, so a missing competing phase is likelier than usual.", "Without spin–orbit coupling, the gap in r²SCAN+rVV10 of a compound of Pb, Bi or Po can be far wider than the real one, as it is in PbTe and Bi₂Te₃.", "With spin–orbit coupling a gap in r²SCAN+rVV10 is usually too narrow, so it needn't be nearer the real one than the gap without."], "caution": "Some of these results are doubtful; see the notes after them.", "structure": {"cell": {"a": 7.424, "b": 7.317, "c": 8.154, "beta": 117.71}, "sites": [["Ga", "4e", 0.0341, 0.1999, 0.3983], ["Po", "4e", 0.2063, 0.6379, 0.9322], ["Br", "4e", 0.3195, 0.1153, 0.0833]], "relaxed_in": "r²SCAN+rVV10", "starting_structure": "a guess, made by putting other elements into another crystal's structure, with its cell estimated from like compounds, by learned potentials and a fit to DFT's volumes"}, "values": {"host_band_gap_eV": 2.19, "stable_charges": [1, -1], "transition_levels": [{"charges": "+1/-1", "above_valence_band_eV": 1.08, "below_conduction_band_eV": 1.11}]}, "ground_state": {"method": "r²SCAN+rVV10", "program": "our DFT code", "energy_above_hull_meV_per_atom": 20, "magnetic_order": "none"}, "notes_on_the_results": {"notes": ["VASP then ran HSE06 on three of the defect's structures and on the perfect cell, with the atoms held. Those are the states that were stable in r²SCAN or might become so, and the hybrid hasn't tested any other charge. The valence-band top is the perfect cell's highest level, moved by r²SCAN's step from its k-point to the true top, and the gap of 2.2 eV is HSE06's by our DFT code. These values leave out spin–orbit coupling, which narrows the ground state's gap by 0.56 eV.", "As the Fermi level rises through the gap, the defect's charge goes from +1 to −1. (+1/−1) lies 1.08 eV above the valence-band top and 1.11 eV below the conduction-band bottom. It takes more than one electron at once (negative U), and there the charge 0 lies 0.32 eV higher.", "Counting from the valence-band top, the study from r²SCAN+rVV10's energies, in the same gap, has (+1/0) at 0.97 eV; (0/−1) at 0.99 eV. That study's energy at a charge of 0 isn't plain r²SCAN's, whose self-interaction tends to spread a carrier. The trapped hole's energy is taken from its orbital, as calculated in the same structure without that carrier.", "At a charge of −1, it has 2 Ga at 2.64 to 3.06 Å, and 2 Br atoms have moved 0.8 to 1.1 Å away from it. At a charge of +1, it has 1 Ga at 2.47 Å and 1 Po at 2.70 Å, and one Po atom has moved 1.0 Å away from it.", "With self-interaction taken out, the study in r²SCAN traps a hole 0.99 eV from the valence-band top, at a charge of 0. Methods can differ by half an eV or more on such a carrier, even on one structure.", "At a charge of +1 at least one starting structure didn't settle, or rearranged the whole cell, and is left out.", "The remaining notes are on the crystal's structure and ground state.", "The crystal lies 20 meV per atom above another structure of this formula, one built by analogy with a form of GaTeCl, in space group Pnnm."]}, "run_times": {"this_property": ["Our DFT code, r²SCAN single point (12 atoms, 30 k-points): 18 s on 4 vCPUs (Intel Xeon).", "Our DFT code, r²SCAN single point (12 atoms, 5×5×5 k-mesh): 14 s on 16 vCPUs (Intel Xeon).", "Our DFT code, r²SCAN single point with band energies (12 atoms, 30 k-points, bands at 85 k-points): 25 s on 16 vCPUs (Intel Xeon).", "Our DFT code, r²SCAN single point with band energies, 3 runs (12 atoms): from 23 s (30 k-points, bands at 10 k-points) to 44 s (48 k-points, bands at 4 k-points) on 4 vCPUs (Intel Xeon), summing to 1.7 min.", "Our DFT code, HSE06 single point with band energies (12 atoms, 30 k-points, bands at 2 k-points): 3.3 min on 16 vCPUs (Intel Xeon).", "Our DFT code, r²SCAN DFPT Γ-point phonons, permittivity and Born charges with their ground state (12 atoms, 36 k-points, 360-point k-mesh for the field's response in a reduced basis): 26 min on 16 vCPUs (Intel Xeon).", "pydefect, finite-size charge corrections, 19 runs: 2 to 3 s each on 4 vCPUs, summing to 47 s.", "Its runs, timed or not, include those on the perfect crystal, and the semilocal search for the defect's structures."]}}